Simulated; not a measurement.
{"property": "how strain changes a hop's barrier", "host": "rock-salt TaC", "formula": "TaC", "defect": "Zr on a site of Ta paired with a vacancy of Ta", "symbol": "Zr_Ta–v_Ta", "method": "Plane-wave PAW DFT, in a supercell of 128 sites with 4×4×4 k-points, Methfessel–Paxton smearing of 0.2 eV and the defect's own symmetry, at 0 K and without vibrations, dispersion or spin–orbit coupling. The starts are the lowest form and the highest saddle of the lowest path for long-range travel that a search with elastic bands had found in r²SCAN, without strain and with an older build. That path keeps the vacancy within 4.5 Å of the guest. PBEsol relaxed the atoms to 0.005 eV/Å without strain, and to 0.01 at each strain of the series. The saddle, to twice those forces, came from a minimum-mode search on 2×2×2 k-points that tested its curvature and order once but not its ends, and was mostly followed by relaxations across that mode and our own Newton steps along it. r²SCAN and RPBE each moved the atoms again, without strain. Each method has its own lattice and elastic constants, and its cutoff's middle is 390 eV in PBEsol, 450 eV in r²SCAN and 390 eV in RPBE. Each relaxed cell was searched for lower electronic states of that symmetry. A strained one starts from the unstrained structure and magnetic order, so another form may come lower under strain. Dipoles come from the stress less the perfect supercell's, averaged over the defect's own symmetry.", "known_error": "This kind missed its check against measurements. The main methods missed five measured migration volumes, all small and four of them in metals, by 93% of their mean size on average, and one in its sign. PBEsol came within 15% on average of ten activation volumes of diffusion in Cu, Ag, Au and Al, but those are mostly the vacancy's formation. Five interstitials' anisotropies at rest in bcc metals came within 4% on average, though four were measured only as one range. No compound or saddle's anisotropy was checked. The k-mesh suits the barrier and the migration volume, in which its error mostly cancels, but is coarse for each state's own relaxation volume and dipole. ", "definitions": "Strain and stress are positive in tension. The conventional cell's a lies along x and its b in the plane of x and y, and tensors are listed as xx, yy, zz, yz, xz and xy. The elastic dipole is minus the formation energy's slope in the strain, with the atoms' chemical potentials fixed. The relaxation volume is that energy's slope in the pressure, where 1 Å³ is 6.24 meV/GPa. It's the crystal's change of volume at a fixed number of sites. An atom's listed neighbours are only its nearest, and may leave out bonds that are over about a tenth longer. So these volumes and the series leave out the new site that a vacancy's atom may take elsewhere, which its formation volume and enthalpy would include. The barrier is the saddle's energy over the lowest form's, which needn't lie beside it, and leaves out the defect's formation. The migration dipole is the saddle's less the mean over the lowest form's orientations, and a positive migration volume means that pressure raises the barrier. Under biaxial strain the crystal is a film on the named plane with a free face, and under uniaxial stress a bar along the named direction with free sides, both by linear elasticity. Slopes are for the printed orientation under each equivalent plane or direction. The series takes at each sign the one that lowers the energy most, as if the defect could turn, and does so for the form and the saddle separately, so it gives the easiest copy of this hop, which needn't be enough for long-range travel. The barrier's slopes hold only while a strain splits the lowest form's orientations by less than kT.", "notes": ["Another form lay within 0.15 eV of the lowest, and could fall below it under strain.", "The series changes the barrier by more than the margin at which the search met another saddle on this path and another path's top. No such rival was strained, so at the larger strains this needn't be the barrier to travel."], "host_crystal": {"space_group": "Fm-3m", "a_b_c_Å": {"PBEsol": [4.439, 4.439, 4.439], "r²SCAN": [4.462, 4.462, 4.462], "RPBE": [4.495, 4.495, 4.495]}, "volume_per_atom_Å3": {"PBEsol": 10.93, "r²SCAN": 11.1, "RPBE": 11.36}, "bulk_modulus_GPa": {"PBEsol": 341, "r²SCAN": 336, "RPBE": 310}, "elastic_constants_in_PBEsol_GPa": {"C11": 774, "C12": 125, "C44": 185}}, "lowest_form": {"structure_in_PBEsol": {"point_group_within_0.04_Å": "4mm", "in_words": "One Zr has 6 C at 2.24 to 2.28 Å, and lies on a site of Ta, which in the perfect crystal has 6 neighbours at a mean 2.22 Å. A site of Ta, which in the perfect crystal has 6 neighbours at a mean 2.22 Å, is empty, with 6 C at 2.19 to 2.25 Å from its middle.", "nearest_atoms_Å": ["Zr 0.00 0.00 -2.23", "C 0.00 0.00 0.05", "C 0.00 0.00 -4.47", "C -2.25 0.00 2.24", "C 0.00 2.25 2.24", "C 0.00 -2.25 2.24", "C 0.00 0.00 4.48", "C 2.25 0.00 2.24", "C 2.26 0.00 -2.20", "C 0.00 -2.26 -2.20", "C 0.00 2.26 -2.20", "C -2.26 0.00 -2.20"]}, "Bader_charges_and_volumes_in_PBEsol": "Zr +1.82 e and 10.6 Å³; the perfect host's C -1.86 e and 10.9 Å³; the perfect host's Ta +1.86 e and 10.9 Å³", "elastic_dipole_eV": {"PBEsol": [0.8, 0.8, -0.3, 0.0, 0.0, 0.0], "r²SCAN": [2.1, 2.1, 1.0, 0.0, 0.0, 0.0], "RPBE": [1.3, 1.3, 0.3, 0.0, 0.0, 0.0]}, "relaxation_volume_Å3": {"PBEsol": 0.2, "r²SCAN": 0.8, "RPBE": 0.5}}, "saddle": {"structure_in_PBEsol": {"point_group_within_0.04_Å": "m", "in_words": "One Zr has 6 C at 2.26 to 2.28 Å, and lies on a site of Ta, which in the perfect crystal has 6 neighbours at a mean 2.22 Å. One Ta lies between the sites, with 2 C at 1.96 to 1.97 Å and 2 C at 2.25 Å. A site of Ta, which in the perfect crystal has 6 neighbours at a mean 2.22 Å, is empty, with 4 C at 2.08 to 2.25 Å and 2 C at 2.49 to 2.50 Å from its middle. A second has the same distances. The host's other largest moves are C by 0.38 Å and C by 0.37 Å.", "nearest_atoms_Å": ["Zr -0.84 -1.73 0.84", "Ta 0.28 0.80 -0.28", "C 1.65 0.43 -1.65", "C -1.09 0.52 1.09", "C 1.29 2.54 0.74", "C -0.74 2.54 -1.29", "C 1.42 -1.70 0.80", "C -0.80 -1.70 -1.42", "C 1.38 0.46 3.08", "C 3.64 0.47 0.82", "C -3.08 0.46 -1.38", "C -0.82 0.47 -3.64", "C -0.84 -3.99 0.84", "C -0.84 -1.75 3.11", "C -3.11 -1.75 0.84"]}, "Bader_charges_and_volumes_in_PBEsol": "Zr +1.83 e and 10.8 Å³; Ta +1.77 e and 12.6 Å³", "elastic_dipole_eV": {"PBEsol": [24.4, -0.8, 24.4, 0.5, -13.2, -0.5], "r²SCAN": [25.9, 5.2, 25.9, 0.7, -13.3, -0.7], "RPBE": [24.2, 3.2, 24.2, 0.5, -12.7, -0.5]}, "relaxation_volume_Å3": {"PBEsol": 7.5, "r²SCAN": 9.1, "RPBE": 8.9}}, "hop": {"largest_moves_between_its_ends": "Ta by (2.1, 0.0, 2.1) Å", "barrier_eV": {"PBEsol": 5.63, "r²SCAN": 5.37, "RPBE": 5.21}, "migration_dipole_eV": {"PBEsol": [24.0, -1.2, 24.0, 0.5, -13.2, -0.5], "r²SCAN": [24.2, 3.5, 24.2, 0.7, -13.3, -0.7], "RPBE": [23.3, 2.3, 23.3, 0.5, -12.7, -0.5]}, "migration_volume_Å3": {"PBEsol": 7.3, "r²SCAN": 8.2, "RPBE": 8.4}, "slopes_of_the_barrier": {"meV_per_%_of_biaxial_strain": {"(0 0 1), (1 0 0)": {"PBEsol": -150, "r²SCAN": -190, "RPBE": -173}, "(0 1 0)": {"PBEsol": -484, "r²SCAN": -471, "RPBE": -457}}, "meV_per_%_of_strain_under_uniaxial_stress": {"[1 0 0], [0 0 1]": {"PBEsol": -208, "r²SCAN": -200, "RPBE": -194}, "[0 1 0]": {"PBEsol": 79, "r²SCAN": 39, "RPBE": 47}}}, "classical_rates_with_an_assumed_prefactor_of_1e13_per_s": {"at_400_°C": {"log10_of_hops_per_s": {"PBEsol": -29.2, "r²SCAN": -27.2, "RPBE": -26.0}, "factor_at_1_GPa_of_pressure": {"PBEsol": 0.46, "r²SCAN": 0.41, "RPBE": 0.4}, "range_of_the_methods_in_decades": 3.2}}}, "agreement_of_the_methods": "Each of the defect's volumes and slopes has 3 methods. Of the 7 that aren't close to zero, they agree on every sign, and their range is a median 17% of the largest size.", "series_in_PBEsol": {"hydrostatic_pressure": {"volume_change_%": [-1.5, 0.0, 1.5], "pressure_GPa": [5.29, 0.0, -4.95], "lowest_form": {"mean_distance_from_Zr_to_its_6_nearest_C_Å": [2.251, 2.262, 2.273], "mean_distance_from_an_empty_site_of_Ta_to_its_neighbours_Å": [2.22, 2.238, 2.256]}, "saddle": {"mean_distance_from_Zr_to_its_6_nearest_C_Å": [2.252, 2.264, 2.277], "mean_distance_from_an_empty_site_of_Ta_to_its_neighbours_less_any_that_has_left_its_site_Å": [2.271, 2.289, 2.306]}, "barrier_eV": [5.862, 5.632, 5.395]}, "biaxial_strain_on_(0 0 1)_unless_another_is_named": {"strain_%": [-2.0, -1.0, 0.0, 1.0, 2.0], "stress_GPa": [-19.39, -9.12, 0.0, 8.07, 15.18], "volume_change_per_unit_strain": 1.68, "lowest_form": {"plane": ["(0 1 0)", "(0 1 0)", null, "(0 0 1)", "(0 0 1)"], "mean_distance_from_Zr_to_its_6_nearest_C_Å": [2.239, 2.25, 2.262, 2.276, 2.29], "mean_distance_from_an_empty_site_of_Ta_to_its_neighbours_Å": [2.196, 2.217, 2.238, 2.259, 2.278]}, "saddle": {"plane": ["(0 0 1)", "(0 0 1)", null, "(0 1 0)", "(0 1 0)"], "mean_distance_from_Zr_to_its_6_nearest_C_Å": [2.237, 2.25, 2.264, 2.279, 2.294], "mean_distance_from_an_empty_site_of_Ta_to_its_neighbours_less_any_that_has_left_its_site_Å": [2.248, 2.268, 2.289, 2.307, 2.325]}, "barrier_eV": [5.803, 5.755, 5.632, 5.162, 4.694]}, "uniaxial_stress_along_[1 0 0]_unless_another_is_named": {"strain_%": [-1.0, 0.0, 1.0], "stress_GPa": [-7.78, 0.0, 7.0], "volume_change_per_unit_strain": 0.72, "lowest_form": {"direction": ["[0 0 1]", null, "[1 0 0]"], "mean_distance_from_Zr_to_its_6_nearest_C_Å": [2.258, 2.262, 2.268], "mean_distance_from_an_empty_site_of_Ta_to_its_neighbours_Å": [2.229, 2.238, 2.247]}, "saddle": {"direction": ["[0 1 0]", null, "[1 0 0]"], "mean_distance_from_Zr_to_its_6_nearest_C_Å": [2.258, 2.264, 2.271], "mean_distance_from_an_empty_site_of_Ta_to_its_neighbours_less_any_that_has_left_its_site_Å": [2.279, 2.289, 2.297]}, "barrier_eV": [5.541, 5.632, 5.421]}}, "run_times": ["PBEsol relaxation and search for lower states of the perfect supercell, in the DFT code (128 atoms): 167 s on 32 vCPUs (AMD EPYC).", "PBEsol relaxation and search for lower states, in the DFT code (127 atoms): 983 s on 32 vCPUs (Intel Xeon).", "PBEsol relaxations and searches for lower states under strain of the perfect supercell, in the DFT code, 6 runs (128 atoms): 523 to 2,803 s each on 32 vCPUs (AMD EPYC, Intel Xeon).", "PBEsol relaxations and searches for lower states under strain, in the DFT code, 3 runs (127 atoms): 1,514 to 3,889 s each on 32 vCPUs (AMD EPYC, Intel Xeon).", "PBEsol saddle search, in the DFT code (127 atoms): 2,804 s on 32 vCPUs (Intel Xeon).", "PBEsol saddle search and search for lower states, in the DFT code (127 atoms): 2,068 s on 32 vCPUs (Intel Xeon).", "PBEsol saddle searches and searches for lower states under strain, in the DFT code, 3 runs (127 atoms): 2,949 to 4,454 s each on 32 vCPUs (AMD EPYC, Intel Xeon).", "PBEsol saddle searches and searches for lower states under strain, in the DFT code, in which at least one calculation stopped for want of memory, 2 runs (127 atoms): 575 to 2,282 s each on 32 vCPUs (AMD EPYC, Intel Xeon).", "r²SCAN relaxation and search for lower states of the perfect supercell, in the DFT code (128 atoms): 275 s on 32 vCPUs (Intel Xeon).", "r²SCAN relaxation and search for lower states, in the DFT code (127 atoms): 1,842 s on 32 vCPUs (AMD EPYC 9755).", "r²SCAN saddle search and search for lower states, in the DFT code (127 atoms): 3,178 s on 32 vCPUs (AMD EPYC 9755).", "RPBE relaxation and search for lower states of the perfect supercell, in the DFT code (128 atoms): 136 s on 32 vCPUs (AMD EPYC).", "RPBE relaxation and search for lower states, in the DFT code (127 atoms): 931 s on 32 vCPUs (AMD EPYC 9755).", "RPBE saddle search and search for lower states, in the DFT code (127 atoms): 1,636 s on 32 vCPUs (AMD EPYC 9755)."]}